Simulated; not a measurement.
{"formula": "Mg3FePt12", "space_group": "P4/mmm", "property": "magnetic ground state among collinear orders", "method": {"name": "r²SCAN", "program": "dft", "known_error": "On metals of V to Ni other than oxides and halides in our tests, it told rightly whether a magnet has a net moment or is an antiferromagnet in 82 of 96, made strong magnets' net moments 14% too large on average, and gave moments to 13 of 22 that have no magnetic order. Its competing phases and elements may have used any of our builds. Put on one zero, their energies agreed within 0.13 meV per atom in nine of ten, but about one magnetic run in fifty ended in another state."}, "notes": ["The moments are spins alone, and a site's is that within a sphere whose radius is about 0.4 of its atom's shortest bond.", "A label such as Pt2 counts that element's sites, in the structure's order.", "The values with spin–orbit coupling rest on a further run, with no atom moved and the spins started along c. All the others leave it out.", "r²SCAN puts the magnetic metals Cr, Fe and Co too low in energy beside many of their compounds, so one that has been made can seem unstable, most of all where that element is among its competing phases.", "Plain r²SCAN's moments in the antiferromagnetic metals that we tested were about right where the measured ones are large, but 1 to 2 μB too high where those are about 2 μB or less. Plain r²SCAN also gives moments, small or large, to many metals that have no magnetic order."], "caution": "Some of these results are doubtful; see the notes after them.", "structure": {"cell": {"a": 3.92, "c": 15.654}, "sites": [["Mg", "1a", 0, 0, 0], ["Mg", "2g", 0, 0, 0.251], ["Fe", "1b", 0, 0, 0.5], ["Pt", "1c", 0.5, 0.5, 0], ["Pt", "1d", 0.5, 0.5, 0.5], ["Pt", "2h", 0.5, 0.5, 0.2519], ["Pt", "4i", 0, 0.5, 0.1257], ["Pt", "4i", 0, 0.5, 0.3788]], "relaxed_in": "r²SCAN", "starting_structure": "a calculated one from the Alexandria database"}, "values": {"magnetic_order": "antiferromagnetic", "kind_of_order_is_decided_in_this_method": false, "net_moment_μB_per_formula_unit": 0.0, "site_moments_μB": {"Fe": [3.55, -3.55], "Pt2": [0.27, -0.27], "Pt3": [0.06, -0.06], "Pt5": [0.22, -0.22]}, "with_spin_orbit": {"sizes_of_spin_moments_μB": {"Fe": 3.52, "Pt": {"from": 0.0, "to": 0.24}}}, "without_it_on_the_same_k_points": {"sizes_of_spin_moments_μB": {"Fe": 3.55, "Pt": {"from": 0.0, "to": 0.26}}}, "list_of_orders": [{"order": "parallel spins", "energy_meV_per_magnetic_atom": 0}, {"order": "the ground state's order (spins opposed in none of the Fe–Fe pairs at 3.92 Å and all at 15.65 Å)", "energy_meV_per_magnetic_atom": 2.9}, {"order": "spins opposed in half of the Fe–Fe pairs at 3.92 Å and all at 15.65 Å", "energy_meV_per_magnetic_atom": 24}, {"order": "spins opposed in half of the Fe–Fe pairs at 3.92 Å and none at 15.65 Å", "energy_meV_per_magnetic_atom": 28}, {"order": "spins opposed in all of the Fe–Fe pairs at 3.92 Å and all at 15.65 Å", "energy_meV_per_magnetic_atom": 46}]}, "ground_state": {"method": "r²SCAN", "program": "dft", "energy_above_hull_meV_per_atom": 1}, "notes_on_the_results": {"notes": ["By their coarse meshes of k-points, the list's energies can be several meV off.", "The magnetic order is undecided, since the lowest states are too close to rank with confidence. One of them has a net moment of 4.4 μB per formula unit, and the values are for another. Spins are parallel out to 14.13 Å, and opposed in all of the Fe–Fe pairs at 15.65 Å and in none at 15.68 Å. The spins form alternating (001) layers, 15.7 Å apart.", "This is the lowest state found from eight collinear starts. The list's distances and energies, per Fe, are from rougher runs with fewer k-points, on the structure relaxed from parallel spins. With the full k-points, and relaxed only where that promised a gain, this state lies 1.6 meV per Fe below parallel spins. Relaxing this order promised next to no gain, so its structure is the one to which the parallel start relaxed. The list leaves out further states, from +39 up."]}}